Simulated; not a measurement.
{"formula": "Ni4AlSi2", "space_group": "P2_1/m", "property": "relaxed structure and formation energy", "method": {"name": "r²SCAN", "program": "dft", "known_error": "On alloys and other crystals with few anions or none in our tests, it missed measured formation enthalpies by 0.05 eV per atom and volumes by 1.5% on average. Its competing phases and elements may have used any of our builds. Put on one zero, their energies agreed within 0.13 meV per atom in nine of ten, but about one magnetic run in fifty ended in another state."}, "notes": ["A learned potential took the relaxation's first steps, and DFT finished it. No distortion of lower symmetry was looked for, except any that an order of spins or orbitals brings, so the crystal may be unstable against one.", "The hull is built from a list of measured and predicted phases of these elements, in the same method. Most of those were relaxed by a learned potential and then loosely by DFT, which in a few left the potential's cell as it was.", "In our tests the cohesive energies of 22 transition metals missed by 0.4 eV per atom on average, and a compound carries its elements' errors in proportion.", "The states at the Fermi level are averaged over about 0.1 eV.", "A label such as Ni1 counts that element's sites, in the structure's order.", "The formation energy is relative to ferromagnetic fcc Ni, fcc Al and diamond Si.", "Our list of phases has no other structure of this formula, so none was compared."], "structure": {"cell": {"a": 5.811, "b": 3.718, "c": 7.479, "beta": 95.35}, "sites": [["Ni", "2e", 0.0054, 0.25, 0.3577], ["Ni", "2e", 0.4596, 0.25, 0.388], ["Ni", "2e", 0.66, 0.25, 0.0911], ["Ni", "2e", 0.9774, 0.25, 0.8815], ["Al", "2e", 0.2888, 0.25, 0.6853], ["Si", "2e", 0.2722, 0.25, 0.1054], ["Si", "2e", 0.7721, 0.25, 0.599]], "relaxed_in": "r²SCAN", "before_relaxation": {"source": "a calculated one from the Alexandria database", "space_group": "P2_1/m", "cell": {"a": 5.882, "b": 3.744, "c": 7.565, "beta": 95.55}, "sites": [["Ni", "2e", 0.0028, 0.25, 0.3591], ["Ni", "2e", 0.4592, 0.25, 0.3879], ["Ni", "2e", 0.6583, 0.25, 0.0895], ["Ni", "2e", 0.9764, 0.25, 0.8805], ["Al", "2e", 0.2939, 0.25, 0.6911], ["Si", "2e", 0.2722, 0.25, 0.1048], ["Si", "2e", 0.7731, 0.25, 0.5987]]}}, "values": {"formation_energy_eV_per_atom": -0.509, "energy_above_hull_meV_per_atom": 51, "cohesive_energy_eV_per_atom": 5.01, "band_gap_eV": 0.0, "states_at_fermi_level_per_eV_per_atom": 0.4, "unenhanced_sommerfeld_coefficient_mJ_per_K2_per_mol_of_atoms": 0.94, "density_g_per_cm3": 6.56, "volume_Å3_per_atom": 11.49, "magnetic_order": "none", "dimensions_of_bonding": 3, "is_polar": false, "nearest_neighbours_Å": {"Ni–Si": 2.27, "Ni–Al": 2.43}, "neighbours": {"Ni1": "4 Si (2 at 2.27, 1 at 2.36 and 1 at 2.55 Å), 3 Al (2 at 2.53 and 1 at 2.82 Å) and 6 Ni at 2.59 to 2.83 Å", "Ni2": "4 Si (2 at 2.29 and 2 at 2.30 Å), 3 Al (2 at 2.46 and 1 at 2.52 Å) and 4 Ni (2 at 2.52, 1 at 2.60 and 1 at 2.63 Å)", "Ni3": "3 Si (1 at 2.27 and 2 at 2.42 Å), 2 Al at 2.50 Å and 7 Ni at 2.53 to 2.88 Å", "Ni4": "4 Si (1 at 2.28, 1 at 2.33 and 2 at 2.37 Å), 1 Al at 2.43 Å and 7 Ni at 2.53 to 2.80 Å [cuboctahedron]", "Al": "9 Ni at 2.43 to 2.82 Å and 4 Si (2 at 2.82, 1 at 2.94 and 1 at 3.01 Å)", "Si1": "8 Ni at 2.27 to 2.55 Å", "Si2": "7 Ni at 2.27 to 2.36 Å, 4 Al (2 at 2.82, 1 at 2.94 and 1 at 3.01 Å) and 2 Si at 2.92 Å"}, "shortest_distances_of_other_pairs_Å": {"Al–Al": 3.72}, "lowest_mixture_of_other_formulas": [{"formula": "Ni2AlSi", "space_group": "P6_3/mmc", "share_of_atoms": 0.571, "formation_energy_eV_per_atom": -0.584, "structure_is_from": "Alexandria"}, {"formula": "Ni2Si", "space_group": "Pnma", "share_of_atoms": 0.429, "formation_energy_eV_per_atom": -0.529, "structure_is_from": "the Materials Project"}], "energy_above_that_mixture_meV_per_atom": 51}, "notes_on_the_results": {"notes": ["The relaxed crystal is itself among the listed phases, one from Alexandria.", "No lower state came from starting with parallel spins."]}, "run_times": {"relaxation_and_ground_state": ["The learned potential PET-OMat, first guess at the structure, which DFT may not use (14 atoms): 9 s on 4 vCPUs (AMD EPYC).", "r²SCAN single point, 5 runs (14 atoms): from 8 s (200 k-points, light settings) to 27 s (540 k-points) on 4 vCPUs, summing to 84 s.", "r²SCAN relaxation (14 atoms, 240 k-points, 6 steps): 4 s on one H100 GPU.", "r²SCAN single point with band energies (14 atoms, 280 k-points, bands at 388 k-points): 3 s on one H100 GPU.", "Together these used 6.2 vCPU-minutes and 7 s of an H100."]}}